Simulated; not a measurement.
{"formula": "La2PuO6", "space_group": "Immm", "property": "refractive index and optical absorption", "method": {"name": "r²SCAN by independent particles, moved to HSE06's gap, without excitons, local fields, phonons or spin–orbit coupling", "program": "dft", "known_error": "We have no test on magnets, and in our tests on 54 other crystals with direct gaps over 1.2 eV, it missed the refractive index measured below the gap by 3% on average."}, "notes": ["Spin–orbit coupling, which is left out, splits a partly filled f shell, and may change the gap and this spectrum markedly.", "The onsets share the error of HSE06's gap. We have no test on such magnets, and in our tests on four magnetic dioxides of actinides HSE06 missed the measured gap by 0.3 eV on average.", "Coordinates of k are in the reciprocal axes of the conventional cell.", "The remaining notes are on the crystal's structure and ground state.", "A partly filled 5f shell has several states in r²SCAN, and a calculation can end in one that is up to 0.1 eV per atom above the lowest, with another gap and another ranking of the magnetic orders.", "r²SCAN puts the filled 5f levels of plutonium too high and the empty ones too low, so the real gap may be much wider than r²SCAN's, as it was by 1.5 to 2 eV in our tests of three dioxides.", "r²SCAN can choose the wrong magnetic order, or give one to a crystal that really has none."], "caution": "Some of these results are doubtful; see the notes after them.", "structure": {"cell": {"a": 4.022, "b": 5.562, "c": 11.383}, "sites": [["La", "4i", 0, 0, 0.3386], ["Pu", "2a", 0, 0, 0], ["O", "4h", 0, 0.2792, 0.5], ["O", "8l", 0, 0.2335, 0.147]], "relaxed_in": "r²SCAN", "starting_structure": "a calculated one, made by putting other elements into a structure from the Materials Project or the Crystallography Open Database and relaxing it with the learned potential PET-OMat"}, "values": {"refractive_index_at_long_wavelengths": 2.41, "electronic_permittivity": 5.82, "refractive_index_at_589_nm": 2.71, "refractive_index_at_589_nm_by_polarisation": {"along a": 2.68, "along b": 2.65, "along c": 2.79}, "birefringence_at_long_wavelengths": 0.106, "birefringence_at_589_nm": 0.141, "abbe_number": null, "onset_of_direct_absorption_at_1_per_μm_eV": 1.96, "onset_above_band_gap_eV": 0.17, "onset_of_direct_absorption_at_10_per_μm_eV": 2.53, "direct_absorption_at_589_nm_per_μm": 2.1, "efficiency_of_an_ideal_solar_cell_0.5_μm_thick_by_direct_absorption_percent": 20.9}, "ground_state": {"method": "r²SCAN", "program": "dft", "energy_above_hull_meV_per_atom": 55, "magnetic_order": "ferromagnetic", "kind_of_order_is_decided_in_this_method": false}, "notes_on_the_results": {"notes": ["Every transition is moved up by 1.41 eV, which makes the least direct gap 1.89 eV, as in HSE06. The band gap in HSE06 is 1.79 eV, and without phonons nothing is absorbed between the two.", "The transition across r²SCAN's least direct gap, at the zone-boundary point k = (0, 0, 1), is forbidden or nearly so: its Kane energy 2|p|²/m is under 0.01 eV. The first transition at that point whose mean Kane energy is 1 eV or more lies 2.60 eV higher.", "Some polarisation reaches 1 per μm at 1.91 eV, and at 2.27 eV all of them do, a spread of 0.36 eV. By axis, it is first reached at 1.91 eV along a, 1.95 eV along b and 2.27 eV along c.", "Up to 9 eV, the mean ε₂, smoothed by 0.1 eV, has 6 peaks, of which the lowest in energy and the most prominent are 2.6 at 2.7 eV, 4.2 at 3.5 eV, 4.2 at 3.9 eV and 3.6 at 8.2 eV.", "Light of 589 nm lies above the direct gap, so the index there is the real part of a complex one, which we haven't tested and which can change fast with the wavelength. The mean index rises by 0.2185 from 656 to 486 nm, for an Abbe number of 7.8, which doesn't count, since the crystal absorbs at or near those wavelengths.", "Sunlight (AM1.5G) offers 19.8 mA/cm² above the band gap of 1.79 eV, of which a film 500 nm thick on a mirror, with no reflection at its front, absorbs 15.2 by direct transitions. With only the radiative loss of a perfect absorber with that gap, a film's efficiency would be 20.9%. That is as uncertain as the absorption near the edge.", "The shift exceeds the gap that it corrects, so the strength of the absorption near the edge is uncertain. Where that absorption is strong, the index is uncertain too, even at long wavelengths. In a magnet one shift for all transitions is crude, and those within an ion's own shell, which colour many such crystals, are missing. With Pu, spin–orbit coupling could lower the edge by anything from almost nothing to about 1.2 eV, and no value from this spectrum is corrected for that. If p, d or f levels of Pu form a band edge, spin–orbit coupling mixes them, which can brighten a weak or forbidden transition, though not one that parity forbids, and can shrink the spread between polarisations. r²SCAN misplaces the f levels of La and Pu, so the transitions from or to them are unreliable.", "The remaining notes are on the crystal's structure and ground state.", "The crystal lies 55 meV per atom above another structure of this formula, one built by analogy with a form of La₂MoO₆, in space group C2/c.", "The ground state's moments on plutonium are the spins alone, without the orbital moments that spin–orbit coupling brings. The real moments on plutonium, and their order, may be quite different, or they may vanish.", "The magnetic order is undecided, since the lowest states are too close to rank with confidence.", "The gap depends on the order: in r²SCAN and on the same k-points, another state, with opposed spins and no net moment, has a gap that is 0.21 eV wider."]}, "run_times": {"this_property": ["HSE06 single point with band energies (9 atoms, 60 k-points, bands at 4 k-points, spin-polarised): 5.4 min on 16 vCPUs (Intel Xeon).", "PBEsol+U single point, 6 runs (9 atoms, 32 k-points, spin-polarised): 10 to 15 s each on 4 vCPUs (Intel Xeon), summing to 71 s.", "PBEsol+U search for the lowest filling of the orbitals (9 atoms, 32 k-points, spin-polarised, light settings): 53 s on 4 vCPUs (Intel Xeon).", "HSE06 single point (9 atoms, 60 k-points, spin-polarised): 42 s on 16 vCPUs (Intel Xeon).", "r²SCAN single point with independent-particle optics, 2 runs (9 atoms, 480 k-points, spin-polarised): 27 s (1 k-point for the optics, 48 empty bands) and 4.3 min (64 empty bands, k·p interpolation between the k-points) on 16 vCPUs (Intel Xeon).", "Together these used 3.0 vCPU-hours."]}}